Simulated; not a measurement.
{"step": "SiCl3CH3* → SiCl2CH3* + Cl*", "face": "NiSi(010)", "about": "Part of a network of reactions for the thermal atomic layer deposition of NiSi on itself. The slab was cut from the crystal at rev-vdW-DF2's lattice (a = 5.156, b = 3.364, c = 5.600 Å), and is 6.7 Å thick, with its lowest 40% of atoms held and Ni and Si outermost. In rev-vdW-DF2 its surface energy is 16% above that of the lowest face that was tried, (111), at chemical potentials midway between those of the film's equilibria with its two neighbouring solids. In rev-vdW-DF2's tests of this slab with Cl, CO and an adatom, a finer k-mesh than the energies' moved an energy of adsorption by up to 0.01 eV (0.9%), a wider cell (where the site was the same) by 0.05 eV (3.9%), and more held layers by 0.03 eV (2.3%), where the percentages are of those energies' mean size. Large adsorbates in the wide cell also shift the top atoms sideways, by up to 0.5 Å, which those tests don't cover. ", "method": "Plane-wave PAW DFT in our DFT code. rev-vdW-DF2 made the structures and vibrations, from starts that learned potentials proposed, and r²SCAN+rVV10, optB88-vdW and RPBE are single points on those structures. optB88-vdW is close kin to rev-vdW-DF2, so their agreement shows little, and RPBE has no dispersion, so it binds large fragments too weakly. A star marks what is adsorbed. Each fragment is alone in its cell on a clean face, where a film that grows is crowded and rough. Energies are electronic, with no zero-point energy unless they say so. The slab is Ni40Si40, with its lowest 32 atoms held, in a cell of 1.16 nm² by 25 Å, with a dipole correction. Its k-mesh is 2×2 shifted for structures and 3×3 shifted for energies, which are extrapolated from a Gaussian smearing of 0.2 eV. Each energy had a search for lower electronic states. rev-vdW-DF2's also tested for a magnet, and the other methods have spin only where it found one. Wavenumbers are with the slab held still, so by the reduced mass the stretch of a bond to one of its atoms is too low, by up to about half where that atom is much the lighter. Reactants and products are each at their lowest found, and apart, from runs that aren't among those timed here. For a metal complex that any cycle doses, a whole silane, H2, O2, O3 and N2O, that is only among the forms in which it lands from the gas. Free molecules and solids were relaxed in rev-vdW-DF2 too, in cells and meshes of their own, and each method has one cutoff for them and the slab. Atoms count as bonded within 1.22 times the sum of their covalent radii plus 0.1 Å, and hollows of different stacking aren't told apart.", "search": "The learned potential PET-MAD began 18 scans and 40 guesses with the bonds half made, and refined the lowest, which it also tried at 24 other places. Another learned potential climbed from 32 copies of the lowest tops. DFT tried 3 of the lowest paths, and a lower one may exist. Moves between sites and conformers are taken to be faster than the step. One calculator jumped between all these structures, which is the likely cause of any warning on its trajectory's energy.", "known_errors": ["Against 15 barriers of small molecules on Ru, Rh, Ir and NiAl, derived from measurements (three are those of functionals that match molecular beams, one of them RPBE), the mean absolute error was 0.41 eV (46% of the mean size) in rev-vdW-DF2, 0.50 (55%) in r²SCAN+rVV10, 0.35 (39%) in optB88-vdW and 0.16 (18%) in RPBE. On average rev-vdW-DF2 put the 7 from the gas 0.56 eV (77%) too low, the 5 splittings on the surface 0.29 eV (31%) too low and the 3 recombinations 0.28 eV (22%) too high. In rev-vdW-DF2, 29 differences between them of over 0.2 eV (0.87 on average) were 58% off, and 86% had the right sign. So rev-vdW-DF2 missed our pass mark (0.2 eV and 25%, with differences under 50% off and 85% right in sign). RPBE met it. Trends between faces are barely tested. No measured case had a halogen, a precursor or a large ligand, or was on Mo or a silicide.", "A random 162 steps were searched again on PET-MAD alone, about three times as hard and from another seed. In rev-vdW-DF2 its top was over 0.1 eV lower (about 14% of a typical barrier) in 24, and that much higher in 11. Only 10 of the lower ones were converged saddles that lead to the products, and those were at most 0.5 eV lower.", "As a test of the program alone, VASP made r²SCAN+rVV10 single points on the same structures for 1099 steps of smaller fragments without spin. Its barriers differed from our DFT code's by a mean 0.004 eV (0.6% of their mean size), and by at most 0.03."], "outcome": "The top is a saddle that was converged on DFT's forces, with a negative curvature along its mode. DFT relaxations from its two sides gave the structures before and after it. Those could stop at 0.05 eV/Å, so either may be a shelf and no true minimum.", "top_above_the_reactants_eV": {"r²SCAN+rVV10": 0.78, "optB88-vdW": 0.87, "RPBE": 1.21}, "top_above_the_free_molecule_eV": {"r²SCAN+rVV10": 0.29, "RPBE": 1.51, "signs": "agree"}, "reaction_energy_eV": {"rev-vdW-DF2": -1.1, "r²SCAN+rVV10": -1.31, "optB88-vdW": -1.05, "RPBE": -0.68, "range": "0.63 eV, 61% of their mean size (0.26 eV without RPBE)", "signs": "agree"}, "rates": {"about": "By transition-state theory, at kT/h over the highest in free energy of the top and the two sides, with no tunnelling, diffusion or count of equivalent paths. Where two fragments meet, a constant is per site, and is to be multiplied by both coverages. The adsorbate's atoms vibrate harmonically on a rigid slab, with imaginary modes and those under 50 cm⁻¹ raised to that, which understates the entropy of what is loosely bound.", "°C": [200, 300, 400], "forward": {"rev-vdW-DF2_zero_point_change_to_the_top_eV": -0.03, "rev-vdW-DF2_prefactor_over_the_top_at_300_°C_per_s": "7.7e+11", "log10_rate_constant_per_s": {"rev-vdW-DF2": [4.0, 5.4, 6.4], "r²SCAN+rVV10": [3.8, 5.3, 6.3], "optB88-vdW": [2.9, 4.5, 5.6], "RPBE": [-0.7, 1.5, 3.1], "range": [4.7, 3.9, 3.3], "range_without_RPBE": [1.1, 0.9, 0.8]}}, "backward": {"rev-vdW-DF2_zero_point_change_to_the_top_eV": -0.02, "rev-vdW-DF2_prefactor_over_the_top_at_300_°C_per_s": "2.2e+12", "log10_rate_constant_per_s": {"rev-vdW-DF2": [-7.4, -3.9, -1.5], "r²SCAN+rVV10": [-9.8, -5.9, -3.2], "optB88-vdW": [-7.9, -4.4, -1.9], "RPBE": [-7.6, -4.1, -1.7], "range": [2.4, 2.0, 1.7], "range_without_RPBE": [2.4, 2.0, 1.7]}}, "from_the_gas": {"about": "Of an ideal gas that is trapped at every collision, and then either leaves or takes this step, on 15 sites a nm².", "collisions_per_site_and_s_at_10_Pa": [6600.0, 6000.0, 5500.0], "log10_chance_per_collision": {"rev-vdW-DF2": [-8.0, -7.3, -6.7], "r²SCAN+rVV10": [-7.5, -6.8, -6.3], "optB88-vdW": [-8.0, -7.2, -6.7], "RPBE": [-20.5, -17.6, -15.5], "range": [13.0, 10.8, 9.2], "range_without_RPBE": [0.5, 0.5, 0.4]}}}, "in_rev-vdW-DF2": {"apart": {"SiCl3CH3*": "no bond to the slab", "SiCl2CH3*": "Si to 1 Si; Cl to 1 Ni", "Cl*": "Cl to 1 Si"}, "along_the_path": {"before": {"eV_against_the_top_on_the_structures_mesh": -0.78, "parting_Si5–Cl7_Å": 2.06, "bonded": "no bond to the slab"}, "top": {"eV_against_the_top_on_the_structures_mesh": 0.0, "parting_Si5–Cl7_Å": 2.33, "bonded": "Cl to 1 Ni; Cl to 1 Si"}, "after": {"eV_against_the_top_on_the_structures_mesh": -1.5, "parting_Si5–Cl7_Å": 3.65, "bonded": "Si to 2 Ni; Cl to 1 Ni; Cl to 1 Si"}}, "at_the_top": {"bonds_to_the_slab_Å": {"Cl6–Ni(s)": [2.49], "Cl7–Si(s)": [2.3]}, "own_bonds_Å": {"C1–H2": 1.1, "C1–H3": 1.1, "C1–H4": 1.1, "C1–Si5": 1.88, "Si5–Cl6": 2.1, "Si5–Cl7": 2.33, "Si5–Cl8": 2.1}, "bader_charge_e": -0.35, "bader_charges_e": {"C1": -0.7, "H2": 0.05, "H3": 0.05, "H4": 0.03, "Si5": 2.37, "Cl6": -0.71, "Cl7": -0.7, "Cl8": -0.73}, "work_function_eV": {"clean": 5.01, "with_it": 4.82}, "d_band_centre_of_the_bonded_atoms_when_clean_eV": -1.77, "largest_move_of_a_slab_atom_Å": 0.27, "wavenumbers_cm-1": "123i 32 49 63 76 102 122 158 170 174 211 236 286 413 480 670 748 794 1201 1366 1373 2921 3017 3040", "structure_Å": "C1 0.00 0.00 2.93; H2 0.17 -1.08 3.04; H3 0.30 0.51 3.86; H4 0.57 0.38 2.08; Si5 -1.84 0.33 2.73; Cl6 -2.21 2.39 2.49; Cl7 -3.90 -0.47 1.99; Cl8 -2.46 -0.09 4.69; Ni(s) -1.66 1.84 0.13; Si(s) -3.15 0.11 -0.11"}}, "notes": ["SiCl3CH3* is taken as it lands from the gas, with no full bond from its Si to the slab. A form with one may be much lower, and may be the one in which it lands on another face.", "In RPBE the reactant lies above the free molecule at this structure, so that method's rates here mean little."], "run_times": ["a search for a fragment's poses with the learned potential PET-MAD (88 atoms): 531 s on 16 vCPUs (Intel Xeon).", "a search for a step's saddles with the learned potential PET-MAD (88 atoms): 2,090 s on 16 vCPUs (Intel Xeon).", "rev-vdW-DF2 search for a saddle and its ends in our DFT code, with the learned potential PET-MAD choosing the steps, 2 runs (88 atoms): 967 to 1,035 s each on 16 vCPUs (AMD EPYC, Intel Xeon).", "rev-vdW-DF2 relaxation of a slab in our DFT code (80 atoms): 40 s on 16 vCPUs (Intel Xeon).", "rev-vdW-DF2 single point on a slab in our DFT code, with a search for lower electronic states, 3 runs (80 to 88 atoms): 38 to 545 s each on 16 vCPUs (Intel Xeon).", "r²SCAN+rVV10 single point on a slab in our DFT code, with a search for lower electronic states, 2 runs (80 to 88 atoms): 477 to 534 s each on 16 vCPUs (Intel Xeon).", "optB88-vdW single point on a slab in our DFT code, with a search for lower electronic states, 2 runs (80 to 88 atoms): 35 to 88 s each on 16 vCPUs (AMD EPYC).", "RPBE single point on a slab in our DFT code, with a search for lower electronic states, 2 runs (80 to 88 atoms): 28 to 50 s each on 16 vCPUs (AMD EPYC).", "searches for saddles and their ends with a learned potential, and not DFT (88 atoms): 38 s on one shared H100.", "rev-vdW-DF2 force constants of an adsorbate by finite differences in our DFT code, 2 runs (88 atoms): 371 to 1,210 s each on 16 vCPUs (AMD EPYC, Intel Xeon)."]}